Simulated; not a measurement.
{"formula": "Mn3FeP4", "space_group": "Pm", "property": "altermagnetism and spin splitting", "method": {"name": "r²SCAN", "program": "dft", "known_error": "Its classing of a given order agreed with a second analysis for all 137 antiferromagnets in our tests, so it is as sure as the calculated order and structure."}, "notes": ["The remaining notes are on the crystal's structure and ground state.", "r²SCAN puts the magnetic metals Cr, Fe and Co too low in energy beside many of their compounds, so one that has been made can seem unstable, most of all where that element is among its competing phases.", "r²SCAN can give a metal moments that are too large, or that the real one lacks, and can choose the wrong order."], "values": {"is_altermagnet": false, "largest_spin_moment_within_a_sphere_μB": 2.35}, "structure": {"cell": {"a": 5.198, "b": 3.183, "c": 5.83, "beta": 90.17}, "sites": [["Mn", "1a", 0, 0, 0], ["Mn", "1a", 0.4984, 0, 0.0947], ["Mn", "1b", 0.0085, 0.5, 0.6057], ["Fe", "1b", 0.5082, 0.5, 0.4905], ["P", "1a", 0.3099, 0, 0.7199], ["P", "1a", 0.8126, 0, 0.3755], ["P", "1b", 0.1856, 0.5, 0.2356], ["P", "1b", 0.6943, 0.5, 0.8642]], "relaxed_in": "r²SCAN", "starting_structure": "a calculated one from the Materials Project"}, "ground_state": {"method": "r²SCAN", "program": "dft", "energy_above_hull_meV_per_atom": 4, "magnetic_order": "antiferromagnetic"}, "notes_on_the_results": {"notes": ["In the calculated order, spins are parallel out to 2.67 Å, and opposed in all of the Fe–Mn3 pairs at 2.68 Å and in none of the Mn1–Mn3 pairs at 2.80 Å. An element's sites are numbered as they come in the structure. The real crystal's pattern can be another.", "It isn't an altermagnet, since a translation takes one spin's atoms to the other's, which makes the two spins' bands the same at every k-point. None of the orders that were searched is one."]}}